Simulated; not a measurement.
{"formula": "ScTi2TaC4", "space_group": "I4/mmm", "property": "plasma frequency and Fermi velocity", "method": {"name": "r²SCAN", "program": "The DFT code and BoltzTraP2 26.3.1", "known_error": "In our tests on 28 metals, its plasma frequencies missed the measured ones by 13% in the median and were mostly too high, most of all in the magnets Fe and FeSn, at 1.7 and 2.6 times the measured."}, "notes": ["BoltzTraP2 interpolated the bands from 3848 irreducible k-points. The sums over the Fermi surface are at 300 K, without spin–orbit coupling. The plasma frequency is Drude's, unscreened. All electrons are taken to have one mean free path λ, which isn't calculated. Correlations that make electrons heavier are left out."], "structure": {"cell": {"a": 4.43, "c": 8.893}, "sites": [["Sc", "2a", 0, 0, 0], ["Ti", "4d", 0, 0.5, 0.25], ["Ta", "2b", 0, 0, 0.5], ["C", "4c", 0, 0.5, 0], ["C", "4e", 0, 0, 0.2555]], "relaxed_in": "r²SCAN", "starting_structure": "a calculated one from the Alexandria database"}, "values": {"plasma_frequency_eV": 3.52, "rms_fermi_velocity_1e5_m_per_s": 6.46, "resistivity_times_mean_free_path_1e-16_ohm_m2": 26.6, "lowest_plasma_frequency_eV": 3.51, "highest_plasma_frequency_eV": 3.56, "resistivity_times_mean_free_path_along_best_axis_1e-16_ohm_m2": 25.3, "resistivity_times_mean_free_path_along_worst_axis_1e-16_ohm_m2": 27.2}, "ground_state": {"method": "r²SCAN", "program": "dft", "energy_above_hull_meV_per_atom": 41, "magnetic_order": "none"}, "notes_on_the_results": {"notes": ["The plasma frequency is 3.51 eV in the ab plane and 3.56 along c, with a root mean square of 3.52. On their own k-mesh, these sums have 0.12 states per eV and atom at the Fermi level.", "The resistivity times λ is 27.2 × 10⁻¹⁶ Ω m² in the ab plane and 25.3 along c, with a harmonic mean of 26.6."]}, "run_times": {"this_property": ["r²SCAN single point with band energies (8 atoms, 600 k-points, bands at 89 k-points): 11 s on 4 vCPUs (AMD EPYC).", "r²SCAN single point with band energies, 7 runs (8 atoms, 600 k-points): from 5 s (bands at 320 k-points) to 15 s (bands at 1,924 k-points) on 16 vCPUs (AMD EPYC), summing to 68 s.", "BoltzTraP2, band interpolation and Boltzmann transport, 3 runs (8 atoms, 9 bands): from 10 s (89 irreducible k-points) to 19 s (1,352 irreducible k-points) on 4 vCPUs (AMD EPYC), summing to 39 s.", "BoltzTraP2, band interpolation and Boltzmann transport (8 atoms, 9 bands, 3,848 irreducible k-points): 84 s on 32 vCPUs (AMD EPYC).", "Together these used 66 vCPU-minutes."]}}